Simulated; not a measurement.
{"formula": "C8H5Br3FNO", "space_group": "P-1", "property": "Bader charges", "method": {"name": "r²SCAN+rVV10, with Bader's analysis of the density", "program": "our DFT code", "known_error": "In our tests on over 100 crystals, our DFT code's and VASP's mean charges of an element differed by 0.01 e in the median, and by about 0.3 e at most, in perchlorates, where our DFT code's match a calculation with all the electrons."}, "notes": ["Sites are numbered by element in the order of the structure's list, and are given only where an element's atoms differ by 0.05 e or more.", "A Bader charge is not an oxidation state: in a salt it's usually smaller, and in an alloy it also counts how the atoms share the space.", "Our own script averages the atoms' charges, and gives any maximum of the density on a bond between two like atoms of a non-metal or metalloid to those atoms.", "The remaining notes are on the crystal's structure and ground state.", "In a crystal of molecules, the gap in r²SCAN+rVV10 was typically 35 to 45% narrower than by G₀W₀ in our tests."], "structure": {"cell": {"a": 6.144, "b": 8.849, "c": 9.375, "alpha": 84.51, "beta": 91.46, "gamma": 80.8}, "sites": [["C", "2i", 0.0487, 0.0961, 0.2089], ["C", "2i", 0.0621, 0.2599, 0.3944], ["C", "2i", 0.1501, 0.2039, 0.2727], ["C", "2i", 0.1222, 0.7882, 0.5423], ["C", "2i", 0.136, 0.9529, 0.7316], ["C", "2i", 0.2223, 0.8962, 0.608], ["C", "2i", 0.3551, 0.7585, 0.3343], ["C", "2i", 0.3831, 0.6711, 0.1977], ["H", "2i", 0.1147, 0.0508, 0.1125], ["H", "2i", 0.0922, 0.6528, 0.3801], ["H", "2i", 0.2155, 1.0375, 0.7796], ["H", "2i", 0.2945, 0.2452, 0.2304], ["H", "2i", 0.3643, 0.9363, 0.5621], ["O", "2i", 0.4856, 0.8425, 0.3606], ["N", "2i", 0.1876, 0.7257, 0.4158], ["Br", "2i", 0.1089, 0.6175, 0.1221], ["Br", "2i", 0.4064, 0.5164, 0.7456], ["Br", "2i", 0.5017, 0.7993, 0.0492], ["F", "2i", 0.155, 0.3667, 0.4576]], "relaxed_in": "r²SCAN+rVV10", "starting_structure": "a measured one from the Crystallography Open Database"}, "values": {"mean_charges_e": {"C": 0.31, "H": 0.16, "O": -1.19, "N": -1.33, "Br": -0.02, "F": -0.69}, "charges_of_unlike_sites_e": {"C1": -0.02, "C2": 0.47, "C3": 0.02, "C4": 0.4, "C5": -0.02, "C6": 0.0, "C7": 1.64, "C8": -0.04, "H1": 0.05, "H2": 0.47, "H3": 0.08, "H4": 0.09, "H5": 0.13}, "mean_basin_volumes_Å3": {"C": 9.3, "H": 5.7, "O": 17.3, "N": 13.1, "Br": 33.8, "F": 15.3}}, "ground_state": {"method": "r²SCAN+rVV10", "program": "our DFT code", "energy_above_hull_meV_per_atom": 301, "magnetic_order": "none"}, "notes_on_the_results": {"notes": ["The remaining notes are on the crystal's structure and ground state.", "Its volume ends 7% smaller than in the measured structure from which it began. The calculation leaves out thermal and zero-point expansion."]}, "run_times": {"this_property": ["Our DFT code, r²SCAN+rVV10 single point with Bader charges (38 atoms, 84 k-points): 17 s on 16 vCPUs (AMD EPYC)."]}}